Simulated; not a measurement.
{"formula": "MnTh2N4", "space_group": "I4/mmm", "property": "relaxed structure and formation energy", "method": {"name": "r²SCAN", "program": "our DFT code", "known_error": "On compounds other than oxides and halides in our tests, it missed measured formation enthalpies by 0.06 eV per atom and volumes by 1.6% on average. Its competing phases and elements may have used any of our builds. Put on one zero, their energies agreed within 0.13 meV per atom in nine of ten, but about one magnetic run in fifty ended in another state."}, "notes": ["A learned potential took the relaxation's first steps, and DFT finished it. No distortion of lower symmetry was looked for, except any that an order of spins or orbitals brings, so the crystal may be unstable against one.", "The values with spin–orbit coupling rest on a further run, with no atom moved and the spins started along c. All the others leave it out. In our tests on ThN and ThTe, the coupling raised the formation energy by 0.01 eV per atom in our DFT code, but by 0.06 and 0.03 in VASP.", "The hull is built from a list of measured and predicted phases of these elements, in the same method. Most of those were relaxed by a learned potential and then loosely by DFT, which in a few left the potential's cell as it was.", "In our tests the cohesive energies of 22 transition metals missed by 0.4 eV per atom on average, and a compound carries its elements' errors in proportion.", "In our tests the cohesive energies of Th to Cm missed by up to 1 eV per atom.", "A label such as N1 counts that element's sites, in the structure's order.", "The formation energy is relative to antiferromagnetic δ-Mn (lower in r²SCAN than its usual form), fcc Th and N₂ molecules.", "Our list of phases has no other structure of this formula, so none was compared.", "Thorium has no stable isotope, so this crystal is radioactive.", "Its gap is called direct or indirect in the zone of the magnetic cell, which is twice as large as the crystal's primitive cell and folds its bands.", "r²SCAN can choose the wrong magnetic order, or give one to a crystal that really has none."], "caution": "Some of these results are doubtful; see the notes after them.", "values": {"formation_energy_eV_per_atom": -1.499, "energy_above_hull_meV_per_atom": 0, "cohesive_energy_eV_per_atom": 6.39, "band_gap_eV": 0.15, "gap_is_direct": false, "least_direct_gap_eV": 0.4, "density_g_per_cm3": 10.53, "volume_Å3_per_atom": 12.95, "magnetic_order": "antiferromagnetic", "kind_of_order_is_decided_in_this_method": true, "net_moment_μB_per_formula_unit": 0.0, "formation_energy_with_spin_orbit_eV_per_atom": -1.497, "band_gap_with_spin_orbit_eV": 0.15, "dimensions_of_bonding": 3, "is_polar": false, "nearest_neighbours_Å": {"Mn–N": 1.9, "Th–N": 2.37}, "neighbours": {"Mn": "6 N (4 at 1.90 and 2 at 2.14 Å) and 8 Th at 3.21 Å [MnN₆ octahedron, uneven bonds]", "Th": "9 N (1 at 2.37, 4 at 2.58 and 4 at 2.72 Å), 4 Mn at 3.21 Å and 9 Th (1 at 3.48, 4 at 3.81 and 4 at 3.86 Å)", "N1": "2 Mn at 1.90 Å (180° apart) and 4 Th at 2.58 Å", "N2": "1 Mn at 2.14 Å and 5 Th (1 at 2.37 and 4 at 2.72 Å)"}, "shortest_distances_of_other_pairs_Å": {"Mn–Mn": 3.81}, "lowest_mixture_of_other_formulas": [{"formula": "Mn2Th3N6", "space_group": "I4/mmm", "share_of_atoms": 0.786, "formation_energy_eV_per_atom": -1.484, "structure_is_from": "Alexandria"}, {"formula": "Th3N4", "space_group": "R-3m", "share_of_atoms": 0.167, "formation_energy_eV_per_atom": -1.84, "structure_is_from": "the Materials Project"}, {"formula": "N2", "space_group": "Pa-3", "share_of_atoms": 0.048, "formation_energy_eV_per_atom": -0.016, "structure_is_from": "the Materials Project"}], "energy_above_that_mixture_meV_per_atom": -26}, "structure": {"cell": {"a": 3.81, "c": 12.493}, "sites": [["Mn", "2a", 0, 0, 0], ["Th", "4e", 0, 0, 0.3607], ["N", "4c", 0, 0.5, 0], ["N", "4e", 0, 0, 0.1713]], "relaxed_in": "r²SCAN", "before_relaxation": {"source": "a guess, made by putting other elements into another crystal's structure, and relaxing or resizing it with learned potentials", "space_group": "I4/mmm", "cell": {"a": 3.818, "c": 12.504}, "sites": [["Mn", "2a", 0, 0, 0], ["Th", "4e", 0, 0, 0.3607], ["N", "4c", 0, 0.5, 0], ["N", "4e", 0, 0, 0.1699]]}}, "notes_on_the_results": {"notes": ["Through its 6 N, Mn shares faces with 8 Th, and corners with 4 Mn (Mn–N–Mn 180°) and 2 Th. Through its 9 N, Th shares faces with 4 Mn and 5 Th, edges with 4 Th, and corners with 1 Mn and 8 Th.", "The relaxed crystal is itself among the listed phases, one built by analogy with a form of Th₂TiN₄.", "Spin–orbit coupling changes the gap by at most a third, and on average narrows the direct gaps by under a third of the least one, so the bands are taken not to be inverted by it.", "Calculated moments can open a gap as narrow as this crystal's in one that is really a metal, as r²SCAN's do in TaSe₂, though a real gap may also be wider."]}, "run_times": {"relaxation_and_ground_state": ["The learned potential PET-OMat, first guess at the structure, which DFT may not use (7 atoms): 9 s on 4 vCPUs (Intel Xeon).", "Our DFT code, r²SCAN single point, 10 runs: from 7 s (7 atoms, 100 k-points, spin-polarised) to 43 s (14 atoms, 256 k-points, spin-polarised, light settings) on 4 vCPUs (Intel Xeon), summing to 4.3 min.", "Our DFT code, r²SCAN single point, 5 runs (14 atoms, spin-polarised): from 6 s (200 k-points, light settings) to 18 s (256 k-points, light settings) on 16 vCPUs, summing to 55 s.", "Our DFT code, r²SCAN relaxation, 3 runs (spin-polarised): from 6 s (7 atoms, 400 k-points, 6 steps) to 27 s (14 atoms, 225 k-points, 5 steps) on 16 vCPUs, summing to 44 s.", "Our DFT code, r²SCAN single point with band energies, 3 runs (14 atoms, 200 k-points, spin-polarised): from 10 s (bands at 11 k-points) to 29 s (bands at 133 k-points) on 16 vCPUs (Intel Xeon), summing to 57 s.", "Our DFT code, r²SCAN single point with band energies (14 atoms, 64 k-points, bands at 13 k-points, spin-polarised): 35 s on 4 vCPUs (Intel Xeon).", "Our DFT code, r²SCAN+SOC single point with band energies, 2 runs (14 atoms, 64 k-points): 11 s (bands at 13 k-points) and 29 s (with a search for the band edges over many further k-points) on 16 vCPUs.", "Together these used 72 vCPU-minutes."]}}